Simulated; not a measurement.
{"material": "amorphous Ta₀.₇P₀.₃O₂.₅ on InGaSb₂", "family": "amorphous insulators on silicon, germanium and other cubic channels", "design": {"channel": "InGaSb2", "host": "Ta", "guest": "P", "share": 0.3, "nitrogen": 0}, "what": "one periodic stack of amorphous Ta₀.₇P₀.₃O₂.₅ and InGaSb₂(001), with two interfaces", "formula": "Ga24In24Ta32O127P14Sb40", "method": "A stack is periodic, with two abrupt interfaces on InGaSb₂(001), and has no native oxide, interlayer, hydrogen or fixed charge. Both of the channel's faces end in Ga and In. The insulator has just enough extra anions to take the electrons of the faces' cut bonds. The channel is an unstrained, ordered cell of eight atoms, and not a random alloy. The insulator was melted and quenched between the faces by the learned potential PET-MAD, with every mass set to 25 u, under restraints that keep the channel whole, its back bonds free of anions, the anions apart and the film unpolarised. Then r²SCAN relaxed it for up to about eight steps at one k-point, with the channel's inner planes held, and lined up the two sides by the potentials at their atoms. The insulator's edges are medians over 6 cells of the glass alone, which PET-MAD quenched and r²SCAN relaxed. They are from PBE0 with 1/ε∞ of exact exchange, in one snapshot of PET-MAD's zero-point and 300 K vibrations. The channel's edges are HSE06's at r²SCAN's lattice, with the valence edge raised as spin–orbit coupling raises r²SCAN's. The code is our DFT code, but for the channel's lattice and spin–orbit shift and the glass's ε∞, which are VASP's.", "check_against_measurements": {"summary": "This method failed its check, against internal photoemission from one group on 12 channels and photoemission from seven groups on silicon. Between channels, a change in the insulator's conduction edge over the channel's valence edge was 0.68 eV off (root mean square), where 0.5 was allowed and predicting no change gives 0.70. A change of insulator was 0.69 eV off for electrons, against 0.64, and 0.87 for holes, against 0.92. Without silica, both were about twice as far off as predicting no change. Against internal photoemission, the conduction edges of insulators other than silica lay 0.5 eV too low on silicon, on average, and 0.5 eV too high on germanium. Barriers for holes were 0.7 eV too high on average, and Al₂O₃'s and HfO₂'s on silicon 0.9 to 2.3 eV too high. Nine of the alloy channels weren't compared, SiGe among them. The channel's gap, which the barrier for electrons subtracts, is unchecked, as are the density, the permittivity and the bonds.", "properties": {}}, "caveats": ["The potential feels no long-range field, and it sets where the ions near the interface end up, and so the interface's dipole. Melting eight pairs again in r²SCAN moved their mean barriers by up to 0.7 eV, and the standard errors leave that out.", "A stack has a gap if r²SCAN gives it over 0.3 eV at its one k-point. The others are averaged in, and the mean is unsound if they are the majority.", "By our own rule, a cell is partly crystallised if its cations' strongest Bragg peak is over half a perfect crystal's. Glassy ones have 0.15 to 0.4 of it, and some lie between.", "The hybrid's gaps of these glasses can miss those of real films by about 2 eV either way. Silica's is 9.9 eV against a measured 8.9 (Afanas'ev and Stesmans, 2000)."], "caution": "Some of these results are doubtful; see the notes after them.", "this_stack": {"electron_barrier_ev": 1.48, "hole_barrier_ev": 4.48, "r2scan_gap_at_one_k_point_ev": 1.001}, "mean_of_all_stacks": {"electron_barrier_ev": 1.949, "hole_barrier_ev": 4.01, "percent_with_a_gap": 90.0}, "partly_crystallised": false, "strongest_bragg_peak_of_the_cations": 0.213, "mean_atom_of_the_channel_faces": {"bonds_to_insulator_anions": 2.25, "bonds_to_insulator_cations": 0.188, "bonds_along_the_face": 0.0, "share_with_under_four_bonds": 0.062}, "largest_force_left_ev_angstrom": 0.086, "quench_ps": 13.8, "structure_from_learned_potential": {"lattice_angstrom": [[12.697, 0.0, 0.0], [0.0, 12.697, 0.0], [0.0, 0.0, 34.727]], "sites_fractional": [["Ga", 0.9761, 0.0492, 0.5026], ["In", 0.2023, 0.1866, 0.4606], ["Ga", 0.9901, 0.4873, 0.4474], ["In", 0.2319, 0.7527, 0.4613], ["Ga", 0.5327, 0.9969, 0.4528], ["In", 0.7846, 0.2793, 0.441], ["Ga", 0.5146, 0.5418, 0.4515], ["In", 0.7393, 0.7258, 0.4365], ["Sb", 0.1298, 0.3633, 0.4131], ["Sb", 0.3821, 0.114, 0.4158], ["Sb", 0.0911, 0.8841, 0.4183], ["Sb", 0.3835, 0.6515, 0.4095], ["Sb", 0.6048, 0.3799, 0.4122], ["Sb", 0.9096, 0.1217, 0.4099], ["Sb", 0.6236, 0.8781, 0.4008], ["Sb", 0.8948, 0.616, 0.3991], ["Ga", 0.0039, 0.2532, 0.3643], ["In", 0.2413, 0.9869, 0.3695], ["Ga", 0.0135, 0.7601, 0.3642], ["In", 0.2559, 0.505, 0.3679], ["Ga", 0.4937, 0.2459, 0.3675], ["In", 0.7652, 0.0171, 0.3643], ["Ga", 0.5013, 0.7534, 0.3613], ["In", 0.7416, 0.4914, 0.3638], ["Sb", 0.1164, 0.125, 0.3199], ["Sb", 0.3836, 0.375, 0.3199], ["Sb", 0.1164, 0.625, 0.3199], ["Sb", 0.3836, 0.875, 0.3199], ["Sb", 0.6164, 0.125, 0.3199], ["Sb", 0.8836, 0.375, 0.3199], ["Sb", 0.6164, 0.625, 0.3199], ["Sb", 0.8836, 0.875, 0.3199], ["Ga", 0.0, 0.0, 0.2742], ["In", 0.25, 0.25, 0.2742], ["Ga", 0.0, 0.5, 0.2742], ["In", 0.25, 0.75, 0.2742], ["Ga", 0.5, 0.0, 0.2742], ["In", 0.75, 0.25, 0.2742], ["Ga", 0.5, 0.5, 0.2742], ["In", 0.75, 0.75, 0.2742], ["Sb", 0.1164, 0.375, 0.2285], ["Sb", 0.3836, 0.125, 0.2285], ["Sb", 0.1164, 0.875, 0.2285], ["Sb", 0.3836, 0.625, 0.2285], ["Sb", 0.6164, 0.375, 0.2285], ["Sb", 0.8836, 0.125, 0.2285], ["Sb", 0.6164, 0.875, 0.2285], ["Sb", 0.8836, 0.625, 0.2285], ["Ga", 0.0, 0.25, 0.1828], ["In", 0.25, 0.0, 0.1828], ["Ga", 0.0, 0.75, 0.1828], ["In", 0.25, 0.5, 0.1828], ["Ga", 0.5, 0.25, 0.1828], ["In", 0.75, 0.0, 0.1828], ["Ga", 0.5, 0.75, 0.1828], ["In", 0.75, 0.5, 0.1828], ["Sb", 0.1164, 0.125, 0.1371], ["Sb", 0.3836, 0.375, 0.1371], ["Sb", 0.1164, 0.625, 0.1371], ["Sb", 0.3836, 0.875, 0.1371], ["Sb", 0.6164, 0.125, 0.1371], ["Sb", 0.8836, 0.375, 0.1371], ["Sb", 0.6164, 0.625, 0.1371], ["Sb", 0.8836, 0.875, 0.1371], ["Ga", 0.0136, 0.9856, 0.0923], ["In", 0.2468, 0.2501, 0.0881], ["Ga", 0.9933, 0.5042, 0.0938], ["In", 0.2461, 0.7546, 0.0912], ["Ga", 0.493, 0.0054, 0.0923], ["In", 0.7425, 0.2583, 0.0928], ["Ga", 0.502, 0.498, 0.0932], ["In", 0.7464, 0.7531, 0.0913], ["Sb", 0.0947, 0.3747, 0.0497], ["Sb", 0.3886, 0.1248, 0.0426], ["Sb", 0.1345, 0.8849, 0.0408], ["Sb", 0.3796, 0.6177, 0.051], ["Sb", 0.6143, 0.3806, 0.045], ["Sb", 0.8842, 0.1205, 0.0572], ["Sb", 0.6002, 0.8739, 0.0489], ["Sb", 0.8746, 0.6204, 0.0482], ["Ga", 0.969, 0.2454, 0.0076], ["In", 0.3108, 0.9783, 0.987], ["Ga", 0.0323, 0.7194, 0.0126], ["In", 0.2511, 0.4835, 0.0087], ["Ga", 0.5287, 0.235, 0.9965], ["In", 0.7505, 0.9995, 0.0144], ["Ga", 0.4668, 0.7582, 0.0061], ["In", 0.7699, 0.4708, 0.995], ["O", 0.0457, 0.9056, 0.7964], ["O", 0.4584, 0.7774, 0.8224], ["Ta", 0.2632, 0.2974, 0.5578], ["O", 0.9885, 0.2038, 0.7687], ["O", 0.6877, 0.3736, 0.9541], ["O", 0.1126, 0.9413, 0.875], ["Ta", 0.7111, 0.7933, 0.5985], ["O", 0.8031, 0.7273, 0.4913], ["P", 0.527, 0.8606, 0.5314], ["O", 0.9195, 0.7876, 0.888], ["O", 0.7893, 0.5153, 0.5176], ["O", 0.6665, 0.6973, 0.775], ["Ta", 0.8538, 0.3174, 0.8728], ["O", 0.8833, 0.9996, 0.7708], ["O", 0.5803, 0.1115, 0.7655], ["Ta", 0.9315, 0.8573, 0.7614], ["Ta", 0.4725, 0.6522, 0.5742], ["O", 0.8343, 0.85, 0.7198], ["O", 0.9813, 0.7286, 0.9613], ["O", 0.1159, 0.601, 0.9924], ["O", 0.2295, 0.8793, 0.5994], ["O", 0.77, 0.2266, 0.9142], ["O", 0.7657, 0.6822, 0.57], ["O", 0.6714, 0.8479, 0.876], ["O", 0.6638, 0.1838, 0.9749], ["Ta", 0.7129, 0.6455, 0.5189], ["P", 0.0623, 0.1412, 0.5758], ["P", 0.7325, 0.1036, 0.4976], ["Ta", 0.4693, 0.8097, 0.7033], ["P", 0.6054, 0.5866, 0.8783], ["O", 0.7775, 0.1213, 0.6056], ["Ta", 0.735, 0.8962, 0.6813], ["P", 0.5197, 0.4547, 0.8198], ["O", 0.8784, 0.3968, 0.4695], ["O", 0.4129, 0.9401, 0.6903], ["O", 0.4402, 0.6747, 0.7359], ["O", 0.3573, 0.5861, 0.5436], ["Ta", 0.1633, 0.8753, 0.8282], ["O", 0.4547, 0.0473, 0.955], ["O", 0.8603, 0.3676, 0.7384], ["O", 0.6109, 0.8101, 0.6893], ["Ta", 0.286, 0.6626, 0.6652], ["Ta", 0.5183, 0.7124, 0.7789], ["O", 0.1563, 0.7249, 0.6404], ["O", 0.2736, 0.7734, 0.7048], ["O", 0.5002, 0.9994, 0.8205], ["Ta", 0.6534, 0.1627, 0.7148], ["O", 0.5959, 0.0513, 0.9027], ["O", 0.1346, 0.5992, 0.7728], ["O", 0.5342, 0.6828, 0.8851], ["O", 0.309, 0.3116, 0.0038], ["O", 0.8325, 0.0347, 0.4945], ["O", 0.1005, 0.1108, 0.908], ["O", 0.0028, 0.1322, 0.6143], ["O", 0.6549, 0.0722, 0.4652], ["Ta", 0.3896, 0.893, 0.8454], ["O", 0.4324, 0.1791, 0.8045], ["Ta", 0.6636, 0.0317, 0.5878], ["O", 0.291, 0.4183, 0.756], ["P", 0.5121, 0.9848, 0.9254], ["O", 0.2684, 0.2153, 0.5153], ["P", 0.318, 0.5244, 0.5086], ["O", 0.6182, 0.3948, 0.8082], ["O", 0.2601, 0.4241, 0.5236], ["O", 0.8586, 0.0003, 0.6651], ["O", 0.3209, 0.512, 0.6591], ["O", 0.1321, 0.7492, 0.5662], ["O", 0.2075, 0.0282, 0.7158], ["O", 0.9845, 0.5262, 0.4995], ["O", 0.7867, 0.7875, 0.6441], ["O", 0.8621, 0.9008, 0.9906], ["Ta", 0.8617, 0.1249, 0.7977], ["O", 0.1365, 0.2829, 0.8668], ["O", 0.7876, 0.2674, 0.8208], ["O", 0.0833, 0.4045, 0.7037], ["Ta", 0.7174, 0.9826, 0.8795], ["Ta", 0.1619, 0.4746, 0.7437], ["Ta", 0.7768, 0.627, 0.8027], ["O", 0.6803, 0.0167, 0.7085], ["O", 0.915, 0.3774, 0.5441], ["O", 0.5644, 0.7004, 0.9716], ["O", 0.904, 0.5057, 0.9623], ["O", 0.8949, 0.5978, 0.8363], ["Ta", 0.9858, 0.3043, 0.7271], ["O", 0.2314, 0.7983, 0.7827], ["O", 0.0863, 0.0806, 0.4721], ["O", 0.0945, 0.7358, 0.8368], ["O", 0.5402, 0.4869, 0.8651], ["O", 0.1081, 0.4138, 0.946], ["Ta", 0.7389, 0.3448, 0.7738], ["O", 0.4238, 0.7108, 0.6629], ["O", 0.4149, 0.4847, 0.4859], ["O", 0.0767, 0.3816, 0.7743], ["O", 0.5734, 0.5957, 0.5445], ["Ta", 0.1055, 0.2626, 0.9238], ["O", 0.2791, 0.8099, 0.8612], ["P", 0.2052, 0.7611, 0.6016], ["O", 0.773, 0.5011, 0.778], ["O", 0.7557, 0.914, 0.5722], ["O", 0.8187, 0.9685, 0.9154], ["O", 0.489, 0.9174, 0.4949], ["O", 0.7575, 0.1947, 0.6775], ["O", 0.4386, 0.7823, 0.5439], ["O", 0.7666, 0.7655, 0.942], ["Ta", 0.3392, 0.2832, 0.7801], ["O", 0.7918, 0.4355, 0.8809], ["O", 0.9844, 0.1472, 0.543], ["O", 0.4362, 0.9376, 0.8951], ["O", 0.9632, 0.3707, 0.8364], ["O", 0.7564, 0.2203, 0.4957], ["O", 0.7755, 0.1876, 0.7578], ["O", 0.774, 0.048, 0.8351], ["O", 0.4225, 0.3863, 0.8171], ["O", 0.0642, 0.2087, 0.9719], ["O", 0.2204, 0.9741, 0.9358], ["O", 0.3457, 0.2142, 0.7336], ["Ta", 0.0388, 0.539, 0.9511], ["Ta", 0.9882, 0.6795, 0.8647], ["O", 0.3443, 0.1273, 0.6565], ["O", 0.4379, 0.3567, 0.643], ["Ta", 0.871, 0.1327, 0.6478], ["O", 0.6297, 0.618, 0.4696], ["O", 0.6593, 0.9436, 0.6336], ["O", 0.1414, 0.0494, 0.5692], ["O", 0.8392, 0.2831, 0.9816], ["Ta", 0.3367, 0.0661, 0.7094], ["O", 0.8685, 0.7508, 0.7897], ["O", 0.2329, 0.871, 0.5081], ["O", 0.5054, 0.5596, 0.7995], ["O", 0.2618, 0.2698, 0.9341], ["O", 0.1328, 0.2435, 0.5783], ["O", 0.3066, 0.6915, 0.6044], ["O", 0.0164, 0.9214, 0.5262], ["P", 0.4822, 0.0769, 0.7873], ["O", 0.0248, 0.9434, 0.9379], ["O", 0.5174, 0.8456, 0.7545], ["O", 0.2944, 0.4175, 0.5977], ["O", 0.9679, 0.1605, 0.8363], ["O", 0.0439, 0.7883, 0.7327], ["O", 0.9602, 0.2201, 0.6847], ["O", 0.6273, 0.7958, 0.5251], ["Ta", 0.1732, 0.7255, 0.743], ["O", 0.3307, 0.4492, 0.9552], ["P", 0.3392, 0.3293, 0.9612], ["O", 0.4023, 0.0286, 0.7594], ["Ta", 0.9026, 0.8473, 0.9438], ["P", 0.894, 0.449, 0.5121], ["O", 0.5747, 0.8914, 0.9425], ["O", 0.4589, 0.5286, 0.6093], ["O", 0.2815, 0.9732, 0.8219], ["O", 0.6393, 0.3136, 0.7374], ["O", 0.0552, 0.5936, 0.9005], ["P", 0.3776, 0.4523, 0.6262], ["O", 0.5441, 0.9399, 0.5643], ["O", 0.6755, 0.0857, 0.536], ["O", 0.571, 0.7351, 0.6036], ["O", 0.5512, 0.1265, 0.6069], ["Ta", 0.629, 0.748, 0.928], ["P", 0.1171, 0.9939, 0.9155], ["O", 0.6678, 0.5853, 0.9156], ["O", 0.6807, 0.6109, 0.8443], ["O", 0.4522, 0.2859, 0.9547], ["Ta", 0.1466, 0.9022, 0.5475], ["O", 0.9662, 0.3026, 0.9094], ["O", 0.5355, 0.1853, 0.6825], ["O", 0.2423, 0.5936, 0.4856], ["O", 0.2127, 0.244, 0.7983], ["O", 0.3662, 0.8305, 0.9829], ["Ta", 0.4511, 0.2023, 0.6341], ["Ta", 0.0642, 0.274, 0.8208], ["O", 0.3702, 0.2308, 0.5859], ["O", 0.1979, 0.595, 0.7065], ["P", 0.7401, 0.2653, 0.9549]]}, "structure_after_r2scan": {"lattice_angstrom": [[12.697, 0.0, 0.0], [0.0, 12.697, 0.0], [0.0, 0.0, 34.727]], "sites_fractional": [["Ga", 0.9803, 0.0573, 0.5035], ["In", 0.2059, 0.1912, 0.4605], ["Ga", 0.9933, 0.4912, 0.4459], ["In", 0.2342, 0.7526, 0.4606], ["Ga", 0.5332, 0.0016, 0.4534], ["In", 0.7833, 0.2866, 0.4402], ["Ga", 0.5168, 0.5443, 0.4511], ["In", 0.7422, 0.7313, 0.4362], ["Sb", 0.1311, 0.3651, 0.4132], ["Sb", 0.3827, 0.1162, 0.4167], ["Sb", 0.0889, 0.8787, 0.4188], ["Sb", 0.3867, 0.6567, 0.4098], ["Sb", 0.6025, 0.3814, 0.4125], ["Sb", 0.9098, 0.1301, 0.4108], ["Sb", 0.6244, 0.8828, 0.4019], ["Sb", 0.8942, 0.6191, 0.3991], ["Ga", 0.0055, 0.2558, 0.3636], ["In", 0.2413, 0.986, 0.3704], ["Ga", 0.0143, 0.7604, 0.363], ["In", 0.2583, 0.5074, 0.3681], ["Ga", 0.4934, 0.2459, 0.3669], ["In", 0.7685, 0.0205, 0.3646], ["Ga", 0.5047, 0.757, 0.361], ["In", 0.7413, 0.4911, 0.3637], ["Sb", 0.1164, 0.125, 0.3199], ["Sb", 0.3836, 0.375, 0.3199], ["Sb", 0.1164, 0.625, 0.3199], ["Sb", 0.3836, 0.875, 0.3199], ["Sb", 0.6164, 0.125, 0.3199], ["Sb", 0.8836, 0.375, 0.3199], ["Sb", 0.6164, 0.625, 0.3199], ["Sb", 0.8836, 0.875, 0.3199], ["Ga", 0.0, 0.0, 0.2742], ["In", 0.25, 0.25, 0.2742], ["Ga", 0.0, 0.5, 0.2742], ["In", 0.25, 0.75, 0.2742], ["Ga", 0.5, 0.0, 0.2742], ["In", 0.75, 0.25, 0.2742], ["Ga", 0.5, 0.5, 0.2742], ["In", 0.75, 0.75, 0.2742], ["Sb", 0.1164, 0.375, 0.2285], ["Sb", 0.3836, 0.125, 0.2285], ["Sb", 0.1164, 0.875, 0.2285], ["Sb", 0.3836, 0.625, 0.2285], ["Sb", 0.6164, 0.375, 0.2285], ["Sb", 0.8836, 0.125, 0.2285], ["Sb", 0.6164, 0.875, 0.2285], ["Sb", 0.8836, 0.625, 0.2285], ["Ga", 0.0, 0.25, 0.1828], ["In", 0.25, 0.0, 0.1828], ["Ga", 0.0, 0.75, 0.1828], ["In", 0.25, 0.5, 0.1828], ["Ga", 0.5, 0.25, 0.1828], ["In", 0.75, 0.0, 0.1828], ["Ga", 0.5, 0.75, 0.1828], ["In", 0.75, 0.5, 0.1828], ["Sb", 0.1164, 0.125, 0.1371], ["Sb", 0.3836, 0.375, 0.1371], ["Sb", 0.1164, 0.625, 0.1371], ["Sb", 0.3836, 0.875, 0.1371], ["Sb", 0.6164, 0.125, 0.1371], ["Sb", 0.8836, 0.375, 0.1371], ["Sb", 0.6164, 0.625, 0.1371], ["Sb", 0.8836, 0.875, 0.1371], ["Ga", 0.0116, 0.9882, 0.0923], ["In", 0.248, 0.2492, 0.0881], ["Ga", 0.9915, 0.5056, 0.0942], ["In", 0.2454, 0.7556, 0.0915], ["Ga", 0.4929, 0.007, 0.0924], ["In", 0.7411, 0.2594, 0.093], ["Ga", 0.501, 0.4991, 0.0934], ["In", 0.7463, 0.7535, 0.0919], ["Sb", 0.0942, 0.3768, 0.0493], ["Sb", 0.3892, 0.1244, 0.0416], ["Sb", 0.1327, 0.8861, 0.0402], ["Sb", 0.3796, 0.6189, 0.0507], ["Sb", 0.6144, 0.3837, 0.0445], ["Sb", 0.8833, 0.1224, 0.0558], ["Sb", 0.5992, 0.8733, 0.049], ["Sb", 0.8738, 0.6217, 0.0474], ["Ga", 0.9656, 0.2516, 0.0074], ["In", 0.3077, 0.9734, 0.988], ["Ga", 0.0317, 0.7202, 0.0128], ["In", 0.2499, 0.4872, 0.0089], ["Ga", 0.5282, 0.2396, 0.9967], ["In", 0.7531, 0.9931, 0.0153], ["Ga", 0.4669, 0.7586, 0.0062], ["In", 0.7692, 0.476, 0.9948], ["O", 0.0514, 0.9098, 0.7949], ["O", 0.4581, 0.7758, 0.8213], ["Ta", 0.2675, 0.3007, 0.5586], ["O", 0.9867, 0.2042, 0.7695], ["O", 0.688, 0.3824, 0.9521], ["O", 0.1155, 0.9488, 0.8736], ["Ta", 0.7142, 0.7972, 0.5975], ["O", 0.8047, 0.7336, 0.4916], ["P", 0.5309, 0.8666, 0.5328], ["O", 0.9191, 0.7889, 0.8876], ["O", 0.7917, 0.5199, 0.5165], ["O", 0.6703, 0.7077, 0.7742], ["Ta", 0.8541, 0.3222, 0.8733], ["O", 0.8825, 0.0004, 0.7728], ["O", 0.5813, 0.1115, 0.7658], ["Ta", 0.9332, 0.8607, 0.7613], ["Ta", 0.4756, 0.6567, 0.5746], ["O", 0.8384, 0.852, 0.7195], ["O", 0.9836, 0.7278, 0.9601], ["O", 0.1172, 0.6034, 0.9921], ["O", 0.2336, 0.8809, 0.6002], ["O", 0.7688, 0.2334, 0.913], ["O", 0.7684, 0.6857, 0.57], ["O", 0.6729, 0.8517, 0.8756], ["O", 0.6605, 0.1921, 0.9727], ["Ta", 0.7157, 0.6493, 0.5181], ["P", 0.0682, 0.1441, 0.5775], ["P", 0.7341, 0.1116, 0.4979], ["Ta", 0.4713, 0.8134, 0.7025], ["P", 0.6041, 0.5919, 0.8776], ["O", 0.7844, 0.1261, 0.6061], ["Ta", 0.7389, 0.8986, 0.6808], ["P", 0.5194, 0.4579, 0.8195], ["O", 0.8803, 0.4022, 0.4682], ["O", 0.4139, 0.9435, 0.6894], ["O", 0.4526, 0.6733, 0.7334], ["O", 0.3611, 0.5922, 0.5436], ["Ta", 0.165, 0.8772, 0.8281], ["O", 0.451, 0.0466, 0.955], ["O", 0.8584, 0.3693, 0.7386], ["O", 0.6138, 0.8144, 0.6898], ["Ta", 0.2905, 0.6644, 0.6654], ["Ta", 0.5222, 0.7148, 0.7776], ["O", 0.1593, 0.73, 0.6426], ["O", 0.2796, 0.7719, 0.7061], ["O", 0.4981, 0.0011, 0.8197], ["Ta", 0.6548, 0.163, 0.7154], ["O", 0.5942, 0.0533, 0.9036], ["O", 0.1229, 0.6005, 0.7708], ["O", 0.5333, 0.6873, 0.8852], ["O", 0.3089, 0.3172, 0.0038], ["O", 0.8362, 0.0462, 0.4959], ["O", 0.101, 0.1146, 0.9088], ["O", 0.0083, 0.1333, 0.6159], ["O", 0.658, 0.0738, 0.4662], ["Ta", 0.3919, 0.8916, 0.8451], ["O", 0.4323, 0.1823, 0.8036], ["Ta", 0.6702, 0.0375, 0.5878], ["O", 0.2884, 0.4202, 0.7556], ["P", 0.5104, 0.9855, 0.9258], ["O", 0.2699, 0.2197, 0.5164], ["P", 0.3211, 0.5281, 0.5091], ["O", 0.6175, 0.3957, 0.809], ["O", 0.265, 0.4278, 0.5251], ["O", 0.8624, 0.0024, 0.6659], ["O", 0.3312, 0.5146, 0.6605], ["O", 0.129, 0.753, 0.5687], ["O", 0.2089, 0.0324, 0.7136], ["O", 0.9865, 0.5317, 0.4981], ["O", 0.7889, 0.7903, 0.6436], ["O", 0.8704, 0.8968, 0.992], ["Ta", 0.8588, 0.1262, 0.7994], ["O", 0.1367, 0.2845, 0.8668], ["O", 0.788, 0.2714, 0.8212], ["O", 0.0774, 0.409, 0.7038], ["Ta", 0.7171, 0.9858, 0.8813], ["Ta", 0.1588, 0.4766, 0.7429], ["Ta", 0.7768, 0.6301, 0.8021], ["O", 0.6845, 0.0172, 0.7094], ["O", 0.9176, 0.3825, 0.5424], ["O", 0.568, 0.7009, 0.9721], ["O", 0.9059, 0.5078, 0.9618], ["O", 0.8932, 0.5993, 0.8351], ["Ta", 0.9844, 0.3059, 0.7283], ["O", 0.2316, 0.7933, 0.7829], ["O", 0.0943, 0.0842, 0.4748], ["O", 0.0945, 0.7393, 0.8367], ["O", 0.5377, 0.4923, 0.8645], ["O", 0.1097, 0.4186, 0.9448], ["Ta", 0.7375, 0.3471, 0.7742], ["O", 0.4263, 0.7167, 0.6611], ["O", 0.4176, 0.4884, 0.4865], ["O", 0.0782, 0.3792, 0.774], ["O", 0.5759, 0.6007, 0.5449], ["Ta", 0.1072, 0.2683, 0.9245], ["O", 0.2798, 0.8108, 0.8611], ["P", 0.2051, 0.7646, 0.603], ["O", 0.7683, 0.5049, 0.7772], ["O", 0.7614, 0.9204, 0.5723], ["O", 0.8172, 0.97, 0.9176], ["O", 0.4924, 0.9241, 0.4969], ["O", 0.7591, 0.1946, 0.6784], ["O", 0.4425, 0.7888, 0.5457], ["O", 0.7678, 0.7679, 0.9424], ["Ta", 0.3378, 0.2862, 0.7795], ["O", 0.7953, 0.4426, 0.8799], ["O", 0.9902, 0.153, 0.5449], ["O", 0.4376, 0.9381, 0.8945], ["O", 0.9639, 0.3722, 0.8352], ["O", 0.7528, 0.2287, 0.4951], ["O", 0.774, 0.1891, 0.7589], ["O", 0.772, 0.0528, 0.8365], ["O", 0.4217, 0.3906, 0.8163], ["O", 0.0625, 0.2158, 0.9717], ["O", 0.2213, 0.9751, 0.9351], ["O", 0.3433, 0.2174, 0.733], ["Ta", 0.0392, 0.5443, 0.9506], ["Ta", 0.9871, 0.6816, 0.864], ["O", 0.3458, 0.1319, 0.6555], ["O", 0.4471, 0.3598, 0.6438], ["Ta", 0.876, 0.1348, 0.6487], ["O", 0.6317, 0.622, 0.4701], ["O", 0.6644, 0.9492, 0.6342], ["O", 0.1458, 0.0518, 0.5709], ["O", 0.8367, 0.2887, 0.9805], ["Ta", 0.3379, 0.0706, 0.708], ["O", 0.8713, 0.7555, 0.7902], ["O", 0.2319, 0.8704, 0.5086], ["O", 0.5084, 0.5613, 0.7979], ["O", 0.2619, 0.2741, 0.9344], ["O", 0.1385, 0.2462, 0.5807], ["O", 0.3045, 0.6912, 0.605], ["O", 0.017, 0.9282, 0.5278], ["P", 0.4811, 0.0794, 0.7868], ["O", 0.0259, 0.9442, 0.9362], ["O", 0.5115, 0.8498, 0.7542], ["O", 0.3009, 0.42, 0.5994], ["O", 0.9663, 0.1616, 0.8372], ["O", 0.0456, 0.7929, 0.7317], ["O", 0.9632, 0.2196, 0.6863], ["O", 0.6311, 0.8015, 0.5267], ["Ta", 0.1717, 0.7256, 0.7427], ["O", 0.3307, 0.4539, 0.9549], ["P", 0.3398, 0.3346, 0.9615], ["O", 0.4022, 0.0327, 0.7582], ["Ta", 0.9046, 0.8477, 0.9443], ["P", 0.8968, 0.4542, 0.5105], ["O", 0.5742, 0.892, 0.9424], ["O", 0.4657, 0.5312, 0.6094], ["O", 0.2847, 0.9704, 0.8199], ["O", 0.6386, 0.3145, 0.7379], ["O", 0.0537, 0.5954, 0.8992], ["P", 0.3858, 0.4551, 0.6271], ["O", 0.5502, 0.9448, 0.566], ["O", 0.6787, 0.0946, 0.5369], ["O", 0.5754, 0.7393, 0.6042], ["O", 0.5586, 0.1321, 0.6079], ["Ta", 0.63, 0.7495, 0.9289], ["P", 0.1185, 0.9975, 0.9151], ["O", 0.6689, 0.5881, 0.9141], ["O", 0.6779, 0.615, 0.843], ["O", 0.4519, 0.2903, 0.9547], ["Ta", 0.147, 0.9046, 0.548], ["O", 0.9673, 0.3095, 0.9086], ["O", 0.5357, 0.1838, 0.6839], ["O", 0.2434, 0.5943, 0.4862], ["O", 0.2131, 0.244, 0.7982], ["O", 0.3704, 0.8294, 0.98], ["Ta", 0.4552, 0.2058, 0.6339], ["Ta", 0.0638, 0.2742, 0.8213], ["O", 0.3771, 0.235, 0.5861], ["O", 0.2024, 0.5956, 0.7067], ["P", 0.7375, 0.2732, 0.9539]]}, "definitions": "The barrier for holes is the channel's valence edge less the insulator's, and that for electrons is the insulator's conduction edge less the channel's. By our own rule, the glass's valence edge passes over one filled level for every 20 anions, which in oxides usually puts it 0.2 to 0.7 eV under the highest, and with nitrogen can put it further. Its conduction edge passes over up to as many empty levels that are spread over fewer than ten atoms.", "notes_on_the_results": {"caveats": ["The channel has next to no gap in this calculation, and any that the real one has would lower the barrier for electrons."]}, "run_times": ["r²SCAN and HSE06 on the channel's crystal in our DFT code (8 atoms): 296 s on 16 vCPUs (Intel Xeon).", "melt, quench and vibrations of the glass with PET-MAD, 6 runs (105 atoms): 1,186 to 1,490 s each on 4 vCPUs (Intel Xeon).", "r²SCAN relaxation of the glass in our DFT code, 6 runs (105 atoms): 248 to 983 s each on 16 vCPUs (AMD EPYC, Intel Xeon).", "levels of the glass in our DFT code, once with HSE06 and twice with dielectric-dependent PBE0, 6 runs (105 atoms): 275 to 430 s each on 16 vCPUs (AMD EPYC, Intel Xeon).", "melt and quench of the insulator on the channel with PET-MAD, 10 runs (261 atoms): 1,205 to 3,281 s each on 16 vCPUs (AMD EPYC).", "r²SCAN relaxation of the stack in our DFT code, 10 runs (261 atoms): 444 to 1,252 s each on 16 vCPUs (AMD EPYC, Intel Xeon)."]}